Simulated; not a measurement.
{"property": "capture of carriers at a defect's level", "host": "α-quartz SiO₂", "formula": "SiO2", "space_group": "P3_221", "defect": "S on a site of O next to an interstitial Cu", "symbol": "S_O–Cu_i", "level": "(0/-1)", "method": "Every value is calculated by DFT, and not measured, in our plane-wave PAW DFT code. Each is under its method's name: the screened hybrid HSE06; DD-r²SCAN, which is r²SCAN with a share of 1/ε∞ = 0.417 of unscreened exact exchange; the middle-range hybrid HISS; or plain r²SCAN, whose gap is too narrow. The cell has 144 sites, on r²SCAN's lattice, with one mean-value k-point and smooth cutoffs centred on 510 eV (HSE06 and HISS) and 540 eV (DD-r²SCAN and r²SCAN). Each charge's start came from a search of many sites, shapes and spins in r²SCAN and HSE06, on an earlier build. HSE06 relaxed those starts. To find two states that a downhill path joins, one charge's structure is then given the other charge and relaxed. Each method relaxed both states at those spins, and followed each along the line through the minima, with closed shells kept unpolarised. Lower electronic states were searched for at both minima's structures, and not at the other points. The points take a looser SCF tolerance than the default, which moved a test's energy by under 0.2 meV. Where the carrier leaves its orbital on the defect, the difference of the two curves is extended as a straight line. Levels have Kumagai and Oba's correction (Phys. Rev. B 89, 195205), and count from that method's own band edges. The ions beyond the cell are added, as a second vibration that a point charge displaces, to the relaxation energies, Huang–Rhys factors, light, barriers and cross-sections. Cross-sections follow Alkauskas, Yan and Van de Walle (Phys. Rev. B 90, 075202), on each method's anharmonic curves. All take HSE06's electron–phonon coupling with the bands within 26 meV of the edge, uncorrected for the cell's charge, and a point charge's Sommerfeld factor at HSE06's harmonic mean mass. That analysis is by our own code. There is no spin–orbit coupling, dispersion term, vibrational entropy or narrowing of the gap by vibrations.", "lab_check": {"result": "This kind missed most of the marks that were set before it was compared with measurements. Only its levels passed. The figures are HSE06's, mostly for Si, Ge and GaN, and no gate oxide or silicon nitride was checked.", "levels": "Passed in HSE06 and DD-r²SCAN, and missed in the other two. 55 of 57 were found, and missed by 0.13 eV on average (10% of the gap), and by up to 0.67. DD-r²SCAN's missed by 0.13, HISS's by 0.18 and r²SCAN's by 0.28. Differences within a host missed by 0.14 eV, which is 90% of their mean size, though those over 0.2 eV had the right sign in 93% of pairs. The only three in oxides (Ga₂O₃ and ZnO) were all about 0.4 eV too shallow (34 to 71% of their depth). HSE06's gaps of GaN and AlN are 8% too narrow, and the other hybrids' 5 to 16% too wide. Oxides' gaps may be further off.", "relaxation_energies": "Missed. 20 were too large by 0.17 eV on average (53% of the measured mean), as an offset and not a factor, and the other hybrids' were larger still. In GaN about 0.07 eV of that comes from how the measured ones are defined. Changes within a host were good to 28%, and those over 0.1 eV had the right sign in 96% of pairs. Ten phonon energies were 37% too low, largely as they leave out the ions beyond the cell.", "light": "Missed. All 16 energies were too low, by 0.45 eV on average (17%; DD-r²SCAN's missed by 12% and HISS's by 11%) and by up to 1.3 in ZnO, though changes over 0.2 eV within a host all had the right sign. Ten widths in GaN were within 11% on average, but their order was unreliable.", "cross_sections": "Missed badly. 30 of 44 got a value. The 16 that release under three times their relaxation energy were off by a median factor of 10, and by up to 10⁵. The other 14 were off by a median factor of about 6,000, and by up to 10¹⁰ or more, nearly all too low, as were all 7 at attractive centres.", "barriers": "Missed. The cross-sections' own had a value for only 11, which missed by 0.02 eV on average, or as much as their size. Of the 16 classical barriers on the curves, 8 were under 0.1 eV, and the rest were 0.12 to 2.3 eV. So a high barrier or a small cross-section here doesn't show that the real capture is slow."}, "known_error": "A random sample, of 69 levels of 25 defects, was repeated in HSE06 in a cell about twice as large, at one k-point. In gaps over 2 eV the levels moved by 0.3% of the gap on average, the relaxation energies by 1.5% of their mean and the barriers by 5% of theirs. In narrower gaps those were 1.3%, 7% and 27%, the last mostly in a few cases. Cross-sections typically moved under twofold, but at worst by over 10⁵ (in Ge). By the later, fuller set of those repeats, about one in nine distances between the minima, and one in seven Huang–Rhys factors, moved by 10% or more. Searching 26 crossings in all coordinates changed their barriers by about 20% of their mean, and lowered 5 by over 0.1 eV. In a small cell, VASP's HSE06 repeated 172 sums of the two relaxation energies to 0.3% of their mean in the wider gaps, and to 0.5% in the narrower. In one more it ended in another electronic state, and was 55% higher. A barrier that rests on an extended curve is rough. Searching 61 defects again, with three times the random moves, found a lower state at 7 of their 183 stable charges (4%).", "definitions": "Q is the mass-weighted distance along the straight line from the higher charge's minimum (x = 0) to the lower's (x = 1). A charge's relaxation energy is its energy at the other's structure above its own minimum. Its phonon energy is from the cell's curvature along Q about that minimum, and its Huang–Rhys factor counts the phonons in its relaxation. A barrier on the curves is the least classical energy at which the two states meet, with the carrier at its band's edge. Tunnelling or a crossing off the line can make a real activation energy far lower, and a repulsive centre's field adds to it. Marcus's is (released − λ)²/4λ, for the mean relaxation energy λ, where the two are within twofold. A capture is inverted if it releases more than the final charge's relaxation energy. Light's energies are vertical ones, between the level and that band's edge. They're given where they lie in the gap and both charges keep the carrier on the defect, and don't show that it glows. A width is at half height, for a Gaussian. It takes one vibration along the line for all those in the cell, and so is narrower than they would give wherever soft and stiff ones both take part. A cross-section is for direct capture by many phonons alone, into one final structure, and is the coefficient over √(3kT/m), with the density-of-states mass. It leaves out capture through excited or hydrogen-like states, other vibrations, Auger capture and light, so a real one can be far larger. The carrier is taken to be in its band, though many oxides trap holes by themselves. A host's atom between the sites, with an empty site beside it, has sometimes just swung aside by about 1 Å, with its bonds whole. A small v is a vacancy.", "notes_with_values_in_HSE06_unless_they_name_another_method": ["Some of these results are doubtful; see the notes after them."], "band_gap_eV": {"HSE06": 7.82, "DD-r²SCAN": 10.58, "HISS": 8.97, "r²SCAN": 6.61}, "level_above_valence_band_eV": {"HSE06": 3.89, "DD-r²SCAN": 5.65, "HISS": 4.59, "r²SCAN": 3.07}, "distance_between_the_minima_u½Å": {"HSE06": 7.78, "DD-r²SCAN": 8.67, "HISS": 8.3, "r²SCAN": 8.21}, "longest_move_of_an_atom_Å": {"HSE06": 0.88, "DD-r²SCAN": 0.99, "HISS": 0.94, "r²SCAN": 0.93}, "part_of_each_relaxation_energy_from_ions_beyond_the_cell_eV": 0.33, "states": [{"charge": 0, "net_spin_μB": 1, "structure_in_HSE06": "One Si lies between the sites, with 3 O at 1.55 to 1.63 Å and 1 S at 2.13 Å. One O lies between the sites, with 2 Si at 1.55 to 1.80 Å. One S lies 0.34 Å from a 2-fold site of O, with 2 Si at 2.13 to 2.16 Å and 1 Cu at 2.29 Å. A 4-fold site of Si is empty, 1.23 Å from the Si, 2.71 Å from the O and 1.69 Å from the Cu.", "relaxation_energy_eV": {"HSE06": 1.15, "DD-r²SCAN": 1.22, "HISS": 1.22, "r²SCAN": 1.1}, "phonon_energy_meV": {"HSE06": 16, "DD-r²SCAN": 15, "HISS": 15, "r²SCAN": 16}, "Huang_Rhys_factor": {"HSE06": 56.0, "DD-r²SCAN": 62.0, "HISS": 60.0, "r²SCAN": 52.0}}, {"charge": -1, "net_spin_μB": 0, "structure_in_HSE06": "One Si lies between the sites, with 3 O at 1.57 to 1.62 Å and 1 S at 2.12 Å. One O lies between the sites, with 2 Si at 1.57 to 1.77 Å. One Cu lies 0.97 Å from a 2-fold site of O, with 1 S at 2.19 Å, 1 Si at 2.20 Å and 2 O at 2.67 to 2.78 Å. One S lies 0.35 Å from a 2-fold site of O, with 2 Si at 2.12 to 2.13 Å and 1 Cu at 2.19 Å. A 4-fold site of Si is empty, 1.18 Å from the Si, 2.70 Å from the O and 1.84 Å from the Cu.", "relaxation_energy_eV": {"HSE06": 1.25, "DD-r²SCAN": 1.41, "HISS": 1.37, "r²SCAN": 1.16}, "phonon_energy_meV": {"HSE06": 12, "DD-r²SCAN": 11, "HISS": 12, "r²SCAN": 11}, "Huang_Rhys_factor": {"HSE06": 81.0, "DD-r²SCAN": 96.0, "HISS": 91.0, "r²SCAN": 79.0}}], "electron_capture": {"reaction": "S_O–Cu_i(0) + e⁻ → S_O–Cu_i(-1)", "centre": "neutral", "energy_released_eV": {"HSE06": 3.94, "DD-r²SCAN": 4.93, "HISS": 4.38, "r²SCAN": 3.54}, "barrier_on_the_curves_eV": {"HSE06": "over 2.5", "DD-r²SCAN": "over 2.5", "HISS": "over 2.5"}, "Marcus's_barrier_eV": {"HSE06": 1.56, "DD-r²SCAN": "over 2.5", "HISS": 1.83, "r²SCAN": 1.28}, "emitted_light_eV": {"HSE06": 2.69, "DD-r²SCAN": 3.53, "HISS": 3.01, "r²SCAN": 2.37}, "its_width_at_0_K_eV": {"HSE06": 0.53, "DD-r²SCAN": 0.53, "HISS": 0.53, "r²SCAN": 0.52}, "absorbed_light_that_frees_the_carrier_eV": {"HSE06": 5.09, "DD-r²SCAN": 6.15, "HISS": 5.6, "r²SCAN": 4.64}, "doubts_on_the_cross_section": "In HSE06 the capture releases over three times its relaxation energy, where one vibration gives far too little, and other routes usually take over.", "direct_multiphonon_cross_section_at_300_K_cm²": {"HSE06": "under 1e-24", "DD-r²SCAN": "under 1e-24", "HISS": "under 1e-24", "r²SCAN": "under 1e-24"}, "in_HSE06": {"coupling_eV_per_u½Å": 0.0084, "coupling_taken_at": "S_O–Cu_i(-1)", "Sommerfeld_factor_at_300_K": 1.0}}, "hole_capture": {"reaction": "S_O–Cu_i(-1) + h⁺ → S_O–Cu_i(0)", "centre": "attractive", "energy_released_eV": {"HSE06": 3.89, "DD-r²SCAN": 5.65, "HISS": 4.59, "r²SCAN": 3.07}, "barrier_on_the_curves_eV": {"HSE06": "not found, as the level stops moving", "DD-r²SCAN": "not found, as the level stops moving", "HISS": "not found, as the level stops moving", "r²SCAN": "not found, as the level stops moving"}, "Marcus's_barrier_eV": {"HSE06": 1.5, "DD-r²SCAN": "over 2.5", "HISS": 2.09, "r²SCAN": 0.83}, "emitted_light_eV": {"HSE06": 2.73, "DD-r²SCAN": 4.43, "HISS": 3.37, "r²SCAN": 1.97}, "its_width_at_0_K_eV": {"HSE06": 0.5, "DD-r²SCAN": 0.5, "HISS": 0.5, "r²SCAN": 0.49}, "absorbed_light_that_frees_the_carrier_eV": {"HSE06": 5.13, "DD-r²SCAN": 7.05, "HISS": 5.96, "r²SCAN": 4.23}, "no_cross_section": "The curves give none."}, "agreement_between_methods": {"the_level_lies": {"in the gap's lower half": "HSE06 and r²SCAN", "in the gap's upper half": "DD-r²SCAN and HISS"}, "the_electron's_capture_is": {"inverted": "HSE06, DD-r²SCAN, HISS and r²SCAN"}, "the_hole's_capture_is": {"inverted": "HSE06, DD-r²SCAN, HISS and r²SCAN"}, "range_of_λ_among_the_hybrids_as_percent_of_its_mean": 9}, "atoms_in_HSE06": {"orbital_that_takes_the_carrier": "By Löwdin's projections at x = 0.5 and one k-point, which can make like atoms differ, it has 41% on Cu1 (mostly s), 32% on Si3 (mostly p) and 6% on O5 (mostly p), and 1% on the half of the atoms that is furthest from the defect.", "bonds_and_near_distances_that_change_most_Å_from_0_to_-1": ["O4–Cu1 2.196 → 2.999", "O2–Cu1 2.222 → 2.894", "Si3–Cu1 2.340 → 2.202", "Cu1–S1 2.292 → 2.192", "Si3–O6 1.613 → 1.660", "Si3–O7 1.615 → 1.661"], "columns": "atom | place at x = 0, in Å from the defect's middle | move to x = 1, in Å | moments at x = 0 and 1, in μB | Bader charges likewise", "nearest_atoms": ["O1 | 1.62 -0.87 -1.15 | 0.00 -0.02 0.02 | 0.00 0.00 | -1.66 -1.66", "Cu1 | -1.36 1.45 0.30 | -0.39 -0.45 0.66 | 0.40 0.00 | 0.48 0.17", "S1 | -1.11 -0.83 0.24 | 0.02 -0.11 -0.06 | 0.04 0.00 | -1.37 -1.42", "Si1 | 0.90 -0.15 0.03 | -0.05 0.04 -0.04 | 0.01 0.00 | 3.23 3.24", "O2 | 0.78 1.44 -0.30 | 0.01 0.01 -0.07 | 0.02 0.00 | -1.66 -1.69", "O3 | 1.44 -0.25 1.55 | -0.04 0.03 -0.03 | 0.00 0.00 | -1.67 -1.67", "Si2 | 1.47 -1.60 -2.78 | 0.01 0.05 0.02 | 0.00 0.00 | 3.35 3.35", "O4 | -2.01 2.17 -1.66 | 0.01 0.01 -0.12 | 0.01 0.00 | -1.65 -1.68", "Si3 | -1.16 2.67 2.29 | -0.05 -0.02 0.04 | 0.28 0.00 | 2.69 2.35", "O5 | -1.65 4.09 1.69 | 0.04 0.06 0.05 | 0.08 0.00 | -1.66 -1.68", "O6 | 0.37 2.79 2.81 | 0.00 0.06 0.01 | 0.04 0.00 | -1.67 -1.68", "O7 | -2.06 2.19 3.54 | 0.08 0.29 0.24 | 0.05 0.00 | -1.67 -1.69", "O8 | -3.44 3.63 5.32 | -0.15 0.11 0.09 | 0.00 0.00 | -1.68 -1.68"]}, "curves_in_HSE06": {"columns": "x | Q in u½Å | the cell's energy in eV above its own minimum, of S_O–Cu_i(0) | of S_O–Cu_i(-1). Brackets mark a point that the curve leaves out, as one charge's electrons are changing their state there or before it, and a dash one that wasn't obtained.", "points": ["-0.96 | -7.43 | 2.602 | 5.330", "-0.73 | -5.69 | 1.419 | 3.697", "-0.51 | -4.00 | 0.637 | 2.510", "-0.30 | -2.37 | 0.199 | 1.693", "0.00 | 0.00 | 0.000 | 0.914", "0.12 | 0.97 | 0.025 | 0.689", "0.25 | 1.95 | 0.089 | 0.503", "0.38 | 2.92 | 0.183 | 0.350", "0.50 | 3.89 | 0.294 | 0.226", "0.62 | 4.86 | 0.418 | 0.129", "0.75 | 5.84 | 0.548 | 0.058", "0.88 | 6.81 | 0.683 | 0.015", "1.00 | 7.78 | 0.823 | 0.000", "1.34 | 10.43 | 1.241 | 0.121", "1.68 | 13.07 | 1.804 | 0.522", "2.02 | 15.72 | (2.683) | 1.285", "2.36 | 18.37 | – | 2.550"]}, "host_crystal": {"primitive_cell_Å": ["4.9192 0.0000 0.0000", "-2.4596 4.2602 0.0000", "0.0000 0.0000 5.4160"], "supercell_matrix": [[-2, 1, 0], [-2, -3, 0], [2, 1, 2]], "nearest_image_Å": 13, "means_over_directions_in_r²SCAN": {"optical_permittivity": 2.4, "static_permittivity": 4.5, "mean_longitudinal_optical_phonon_meV": 124}, "masses_of_one_band_and_valley_in_HSE06": {"electron": {"density_of_states": 0.49, "harmonic_mean": 0.49}, "hole": {"density_of_states": 4.2, "harmonic_mean": 3.0}}}, "notes_on_the_results": {"notes_with_values_in_HSE06_unless_they_name_another_method": ["This S_O–Cu_i(0) lies 1.36 eV above the lowest that was found at that charge, and so is metastable. The level between the two charges' lowest states is at 5.25 eV from the valence band's edge.", "S_O–Cu_i(0) is never the lowest charge (a negative U), by at least 0.56 eV: +1 and -1 are equal at 5.81 eV from the valence band's edge.", "In HSE06, DD-r²SCAN, HISS and r²SCAN the level stops moving along the line before it reaches the valence band. An excited state, which an extended curve may follow, or other motions could still take it there, so this doesn't show that holes are captured slowly.", "In HSE06, DD-r²SCAN, HISS and r²SCAN an atom moves by over 0.6 Å, so one straight vibration describes the change only roughly.", "A level that involves a strongly relaxed state can depend on the cell. "]}, "run_times": ["HSE06 relaxation and search for lower electronic states in our DFT code, 4 runs (145 atoms): 21 to 39 s each on one H100.", "HSE06 in our DFT code: both charges' relaxations, the points of both curves, and the searches for lower electronic states (145 atoms): 152 s on one H100.", "HSE06 relaxation of the perfect supercell, and band edges in the primitive cell, in our DFT code (144 atoms): 15 s on one H200.", "HSE06 electron–phonon couplings with the band edges in our DFT code (145 atoms): 108 s on one H100.", "DD-r²SCAN in our DFT code: both charges' relaxations, the points of both curves, and the searches for lower electronic states (145 atoms): 265 s on one H100.", "DD-r²SCAN relaxation of the perfect supercell, and band edges in the primitive cell, in our DFT code (144 atoms): 14 s on one H200.", "HISS in our DFT code: both charges' relaxations, the points of both curves, and the searches for lower electronic states (145 atoms): 240 s on one H100.", "HISS relaxation of the perfect supercell, and band edges in the primitive cell, in our DFT code (144 atoms): 24 s on one H200.", "r²SCAN in our DFT code: both charges' relaxations, the points of both curves, and the searches for lower electronic states (145 atoms): 706 s on 32 vCPUs (AMD EPYC 9755).", "r²SCAN relaxation of the perfect supercell, and band edges in the primitive cell, in our DFT code (144 atoms): 10 s on 32 vCPUs (AMD EPYC)."]}